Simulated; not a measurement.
{"formula": "ZnVSF5", "space_group": "P-1", "property": "surface energy and work function", "of": {"face": "(0 0 1)", "terminations": ["Zn, with 2 F at 0.43 Å beneath it as cut", "S, with S at 0.21 Å beneath it as cut"]}, "method": {"name": "r²SCAN on a slab", "program": "dft", "known_error": "In our r²SCAN tests on four faces of Fe and Ni, work functions were 0.25 to 1.0 eV too low, and Fe's mean surface energy matched measurement; other magnets' are untested."}, "notes": ["The slab was started in the crystal's magnetic order, and no other was tried at the face.", "The surface stress is rough: in our test on one face of a metal, it went from 0.8 to 1.9 N/m with the mesh and the thickness.", "The moments are sizes, for each element's outermost atoms, however deep those lie. Each is within a sphere whose radius is about 0.4 of its atom's shortest bond, so a change in that bond at the face changes the value by that alone.", "The cut breaks 2.8 Zn–S (2.28 Å) bonds per nm², for the two new faces together.", "The slab's two sides differ, so its energy and stress are their means, and any pair of numbers is in the order of the terminations.", "The slab's atoms weren't shaken in DFT, so any distortion that orders the orbitals at the face may have been missed. In our tests with a U on six faces whose ions have a choice of orbitals, shaking lowered two surface energies, by 12 and 23%.", "The slab is bare and stoichiometric. A learned potential (PET-OMat) chose its cut and starting positions, from which r²SCAN relaxed it, with its middle held. A reconstruction may have been missed, and no other thickness was tried.", "The remaining notes are on the crystal's structure and ground state.", "Without a U, r²SCAN can turn an insulating oxide or halide with moments into a metal.", "r²SCAN can give a metal moments that are too large, or that the real one lacks, and can choose the wrong order."], "caution": "Some of these results are doubtful; see the notes after them.", "structure": {"cell": {"a": 6.185, "b": 6.205, "c": 8.922, "alpha": 91.56, "beta": 103.08, "gamma": 108.74}, "sites": [["Zn", "2i", 0.1005, 0.5239, 0.2282], ["V", "1a", 0, 0, 0], ["V", "1e", 0.5, 0.5, 0], ["S", "2i", 0.1544, 0.6029, 0.4878], ["F", "2i", -0.0356, 0.8126, 0.8228], ["F", "2i", 0.243, 0.5607, 0.8774], ["F", "2i", 0.1292, 0.8132, 0.1248], ["F", "2i", 0.3099, 0.182, -0.015], ["F", "2i", 0.4099, 0.5599, 0.179]], "relaxed_in": "r²SCAN", "starting_structure": "a calculated one from the Alexandria database", "slab": {"atoms": 64, "thickness_A": 17.3, "surface_cell": {"a": 7.22, "b": 10.07, "gamma": 89.8}}}, "values": {"mean_surface_energy_J_per_m2": 0.25, "work_function_eV": [5.93, 5.52], "mean_tensile_surface_stress_averaged_over_directions_N_per_m": -0.7, "outer_atoms_move_out_from_slab_middle_A": [{"Zn": -0.71}, {"S": 0.05}], "moment_within_spheres_of_topmost_atoms_μB": [{"V": 1.33}, {"V": 1.21}], "their_moment_within_spheres_in_the_crystal_μB": [{"V": 1.17}, {"V": 1.17}]}, "ground_state": {"method": "r²SCAN", "program": "dft", "energy_above_hull_meV_per_atom": 110, "magnetic_order": "antiferromagnetic", "kind_of_order_is_decided_in_this_method": false}, "notes_on_the_results": {"notes": ["The atoms of so soft a crystal can stay where the learned potential left them, with forces under the limit, so the outer atoms' moves are unsure.", "In r²SCAN+U (U = 1 eV on V) the crystal has a gap of 0.47 eV. Here it's relaxed and cut without the U, which our slabs keep only for closed shells, or for magnets with a clear gap. The slab's d or f electrons may still have settled in other orbitals than the crystal's, which isn't checked directly.", "Another cut of this face gives 0.28 J/m².", "The remaining notes are on the crystal's structure and ground state.", "The crystal's relaxation moved far from the starting structure.", "The magnetic order is undecided, since the lowest states are too close to rank with confidence."]}, "run_times": {"this_property": ["The learned potential PET-OMat, first guess at the structure, which DFT may not use (32 atoms): 11 s on 4 vCPUs (AMD EPYC).", "The learned potential PET-OMat, screening and relaxations of candidate slabs, 4 runs: from 3.5 min (at most 96 atoms, 1 face) to 13 min (at most 96 atoms, 13 faces) on 16 vCPUs (AMD EPYC), summing to 29 min.", "r²SCAN relaxation in a fixed cell, 9 runs (64 atoms, spin-polarised, cell with vacuum): from 7.2 min (16 k-points, 8 steps) to 13 min (16 k-points, 13 steps) on 16 vCPUs (AMD EPYC), summing to 93 min.", "r²SCAN single point, 12 runs (spin-polarised): from 4.6 min (32 atoms, 360 k-points) to 11 min (64 atoms, 48 k-points, cell with vacuum) on 16 vCPUs (AMD EPYC), summing to 94 min.", "r²SCAN single point with band energies, 4 runs (64 atoms, 30 k-points, bands at 14 k-points, spin-polarised, cell with vacuum): 8.8 to 11 min each on 16 vCPUs (AMD EPYC), summing to 39 min.", "Together these used 68 vCPU-hours.", "These runs were for 9 cuts of its faces together."]}}